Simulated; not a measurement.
{"formula": "BaMgRh", "space_group": "P4/nmm", "property": "electric field gradients and quadrupole couplings", "method": {"name": "r²SCAN", "program": "dft", "known_error": "In our tests on 74 crystals, 83 quadrupole couplings of various elements lay typically 10% from the measured ones, and within 25% four times in five, though small ones can be far off."}, "notes": ["The gradients are for atoms at rest. Vzz is the tensor's principal value of largest size. A coupling is the size of eQVzz/h, for the isotope's tabulated quadrupole moment Q (Stone, IAEA, INDC(NDS)-0833, 2021)."], "caution": "Some of these results are doubtful; see the notes after them.", "values": {"sites": {"Ba": {"Vzz_1e21_V_per_m2": -1.78, "asymmetry": 0.0, "isotope": "137Ba", "quadrupole_coupling_size_MHz": 10.1, "highest_NQR_line_MHz": 5.07}, "Mg": {"Vzz_1e21_V_per_m2": 0.06, "asymmetry": 0.0, "Vzz_axis": "along c", "isotope": "25Mg", "quadrupole_coupling_size_MHz": 0.291, "highest_NQR_line_MHz": 0.087}, "Rh": {"Vzz_1e21_V_per_m2": -3.06, "asymmetry": 0.0}}}, "structure": {"origin_choice": 2, "cell": {"a": 4.273, "c": 8.631}, "sites": [["Ba", "2c", 0.25, 0.25, 0.3268], ["Mg", "2a", 0.75, 0.25, 0], ["Rh", "2c", 0.25, 0.25, 0.8034]], "relaxed_in": "r²SCAN", "starting_structure": "a calculated one from the Alexandria database"}, "ground_state": {"method": "r²SCAN", "program": "dft", "energy_above_hull_meV_per_atom": 54, "magnetic_order": "none"}, "notes_on_the_results": {"notes": ["At Mg, a coarser mesh of k-points changes the gradient by 9%.", "At Ba and Rh, a coarser mesh of k-points may change the gradient by up to a quarter, or by 0.04 × 10²¹ V/m² where it is small."]}, "run_times": {"this_property": ["r²SCAN single point with electric field gradients (6 atoms, 2,560 k-points): 9 s on 16 vCPUs (AMD EPYC).", "r²SCAN single point with electric field gradients (6 atoms, 1,210 k-points): 15 s on 4 vCPUs (AMD EPYC).", "Together these used 3.4 vCPU-minutes."]}}